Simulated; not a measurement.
{"material": "amorphous Sb₂₂Ge₈Te₇₀", "family": "selector and phase-change alloys", "design": {"base": "Te", "second": "Ge", "second_percent": 8, "third": "Sb", "third_percent": 22, "fourth": null, "fourth_percent": 0}, "nominal_atomic_percent": {"Ge": 8.0, "Sb": 22.0, "Te": 70.0}, "method": "A learned potential (a NEP) cooled 6 melts of about 100 atoms (starting temperature 1200 K) at 0.7 to 6.3 K/ps, under 0.3 GPa, and another, PET-MAD, annealed them. r²SCAN+rVV10 then relaxed each glass's atoms and volume at 0 K. The melts were cooled under a load, which was chosen to bring six trial glasses near their measured densities. So fast a quench leaves more disorder than a real glass has, and the composition may really crystallise or unmix. The cells were relaxed in r²SCAN+rVV10 at one k-point, without spin, first by VASP and then more tightly by our DFT code, which moved a cell's atoms by up to 0.18 Å. The density, the neighbours, the spectrum and HSE06's levels are our DFT code's, of the cells as it left them. The moduli, the formation energy and any dielectric constant are VASP's, of the cells as VASP had left them. A cell counts as relaxed if no force is over 0.15 eV/Å. A learned potential proposes how the ions follow a strain or a field, and directions in which it slides are pinned. That can leave one cell's modulus a fifth too high. The moduli are Voigt's averages, an upper bound. Neighbours are counted within 0.4 Å of the sum of their covalent radii but not across four-membered rings, and their means are over the atoms. The mean bond length averages each kind of bond's median. The formation energy is from the elements' crystals and molecules, whose runs had their own cutoff and k-meshes, with no correction. The electrons' responses are plain r²SCAN's. The spectrum is our DFT code's, of independent electrons on a 2×2×2 mesh, with the empty bands raised by HSE06's shift. Tauc's line is fitted where α is 100,000 to 400,000 per cm. The index is at 1550 nm, from that spectrum alone. The index leaves out the defects' absorption, below the Tauc gap or under 0.25 eV in r²SCAN. A nearly gapless cell's index can be a fifth from the others'. The gap between a cell's HSE06 levels is left out where its gap at Γ in r²SCAN+rVV10 is under 0.25 eV, as such a cell may have a lower state with spin. In plain r²SCAN the mean gap of the cells whose HSE06 gaps are given is 0.35 eV at Γ, but 0.20 eV on the spectrum's mesh, so a gap at Γ can overstate a cell's band gap.", "check_against_measurements": {"summary": "Against measurements on chalcogenide films and glasses, this method's mean error, and its root-mean-square error in a change, were: density 3% low and 4% (32 cases, and 1 with no value); Young's modulus 14% low and 20% (32 cases); index 7% high and 11% (18 cases); dielectric constant κ 4% high and 24% (8 cases, and 2 with no value); Tauc gap 22% low and 29% (27 cases). Over amorphous materials of all sorts, they were 1% high and 2% for 50 bond lengths, and 1% high and 13% for 53 coordination numbers. Between like materials the Tauc gap did no better than predicting no change. There were too few cases to judge dielectric constant κ. No formation energy or thermal conductivity was compared. The check didn't have our DFT code's relaxation, spectra and levels, so the errors with those are untested.", "properties": {"density": {"bar": "met", "least_change_taken_as_resolved": "10%"}, "Young's modulus": {"bar": "missed, with an error in a change of 20%, against a bar of 13% and 44% for predicting no change", "least_change_taken_as_resolved": "22%"}, "refractive index": {"bar": "missed, with an error in a change of 11%, against a bar of 3.5% and 22% for predicting no change", "least_change_taken_as_resolved": "13%"}, "mean bond length": {"bar": "missed, with an error in a change of 2.7% among films, against a bar of 2% and 22% for predicting no change", "least_change_taken_as_resolved": "4%"}, "mean coordination number": {"bar": "missed, with an error in a change of 13% (15% among films), against a bar of 10% and 69% for predicting no change", "least_change_taken_as_resolved": "17%"}}, "failed": {"Tauc gap, between like materials": "an error in a change of 29%, against a bar of 9% and 24% for predicting no change"}}, "density_g_per_cm3": {"mean": 5.751, "standard_error": 0.033, "cells": 3}, "youngs_modulus_gpa": null, "refractive_index": {"mean": 4.754, "standard_error": 0.114, "cells": 3}, "tauc_gap_ev": {"mean": 0.52, "standard_error": 0.082, "cells": 3}, "mean_coordination": {"mean": 2.607, "standard_error": 0.035, "cells": 3}, "mean_bond_length_angstrom": {"mean": 2.833, "standard_error": 0.008, "cells": 3}, "formation_energy_ev_per_atom": {"mean": 0.035, "standard_error": 0.007, "cells": 3}, "reuss_lower_bound_on_youngs_modulus_gpa": null, "neighbours": {"Ge": {"Ge": {"number": 0.083, "median_distance_angstrom": 2.534}, "Sb": {"number": 0.042, "median_distance_angstrom": 2.791}, "Te": {"number": 3.708, "median_distance_angstrom": 2.654}}, "Sb": {"Sb": {"number": 0.03, "median_distance_angstrom": 3.014}, "Te": {"number": 3.288, "median_distance_angstrom": 2.903}}, "Te": {"Ge": {"number": 0.424, "median_distance_angstrom": 2.654}, "Sb": {"number": 1.033, "median_distance_angstrom": 2.903}, "Te": {"number": 0.781, "median_distance_angstrom": 2.845}}}, "spectrum": {"note": "Near and below the gap it includes the defect states that so fast a quench leaves. There one cell's transition can dominate, and so coarse a mesh can exaggerate it. Points that those lowest transitions dominate are left out.", "photon_energy_ev": [1.0, 1.5, 2.0, 2.5, 3.0, 3.5], "epsilon_2": [9.361, 16.82, 19.844, 21.028, 18.255, 14.603]}, "each_cells_hse06_gap_between_levels_at_gamma_ev": [null, 0.38, 0.628], "hse06_shift_of_the_spectrum_ev": 0.242, "each_cells_refractive_index": [4.902, 4.833, 4.54], "notes_on_the_results": {"why_null": "Values of youngs_modulus_gpa and reuss_lower_bound_on_youngs_modulus_gpa that aren't known to be sound are left out.", "remarks": ["2 of the 6 melts showed Bragg peaks at first, and ended amorphous only when cooled again, faster.", "3 of the 6 melts ended with crystallites or stacked layers, and are left out.", "Cell 1 gave no response to a field. As VASP had left it, its gap in r²SCAN is under 0.25 eV, which is too narrow for a finite field.", "Cell 2 gave no response to a field. As VASP had left it, its gap in r²SCAN is under 0.25 eV, which is too narrow for a finite field.", "HSE06's highest filled and lowest empty levels at Γ may be a defect's.", "HSE06's shift is how much further apart it puts the six levels on each side of the gap, on average, than r²SCAN does.", "Tauc's line is fitted to the cells' mean r²SCAN spectrum of independent electrons, raised by HSE06's shift, where α is 100,000 to 400,000 cm⁻¹.", "The cells that have a spectrum have a mean density of 5.751 g/cm³.", "These cells' mean spectrum absorbs at the index's wavelength (α is about 60,000 cm⁻¹), so that figure is the real part."]}, "run_times": ["melt and quench on a learned NEP in LAMMPS, and an anneal on PET-MAD-S 1.6, 6 runs (100 atoms): 693 to 1,348 s each on 4 vCPUs (AMD EPYC, Intel Xeon).", "r²SCAN+rVV10 relaxation in our DFT code, 3 runs (100 atoms): 98 to 160 s each on 8 vCPUs (AMD EPYC).", "r²SCAN optical spectrum and HSE06 levels in our DFT code, 3 runs (100 atoms): 138 to 322 s each on 16 vCPUs (AMD EPYC, Intel Xeon)."]}